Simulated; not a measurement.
{"formula": "Rb6OsF12", "space_group": "R-3", "property": "orbital make-up of the electronic states", "method": {"name": "r²SCAN, with Löwdin's projections of the states", "program": "our DFT code", "known_error": "In our tests on 61 crystals, our DFT code and VASP agreed within 0.05 eV on a centre and 1 point on a share nine times in ten, but another choice of orbitals often changes a share by 10 to 60% of itself, and typically moves a centre by 0.1 eV, or by 0.3 for an early metal's d and 0.7 for a metal's p."}, "notes": ["Our DFT code projects the states on free atoms' orbitals, made orthogonal by Löwdin's method, and our own script averages over energy, so counts and shares are approximate.", "A shell's centre is the mean energy of the middle 80% of its filled states, over all its element's atoms, and its marks are the means around their 10% and 90% points. Its count includes its share of the bonds, so a formally empty shell has one too.", "What a shell has below the lowest energy that is counted, as in the 2s bands of N, O and F, is left out, so its count can be short.", "Energies are from the valence-band top, and states are counted down to −12 eV, or −17 for Rb 4p. A shell may have gaps between its marks, so its centre is a mean and needn't be a level. Weight in a distant band can pull a mark far out, and the centre too.", "The shares of the highest filled and the lowest empty state are means over any states that are degenerate with them. Those within 0.3 eV can differ, since a flatter band nearby can outweigh that state.", "The rest of the states lies in shells that aren't named, such as most elements' outer s, or in no orbital, as between the atoms. Most metals' empty p shells aren't projected on, so their neighbours' counts and shares take in part of that weight.", "These states are calculated without spin–orbit coupling, which would split Os 5d and Rb 4p.", "The remaining notes are on the crystal's structure and ground state.", "The magnetic orders were compared without spin–orbit coupling, which is strong on Os, and can change which is lowest.", "r²SCAN can choose the wrong magnetic order, or give one to a crystal that really has none."], "caution": "The crystal's structure or ground state is in some doubt; see the notes after the results.", "values": {"filled_shells": {"Rb 4p": {"electrons_per_atom": 6.0, "centre_eV": -7.35, "lower_mark_eV": -7.5, "upper_mark_eV": -7.1}, "Os 5d": {"electrons_per_atom": 4.9, "centre_eV": -4.46, "lower_mark_eV": -6.9, "upper_mark_eV": -0.2}, "F 2p": {"electrons_per_atom": 5.6, "centre_eV": -2.1, "lower_mark_eV": -5.6, "upper_mark_eV": -0.4}}, "shares_within_0.3_eV_of_the_valence_band_top_percent": {"F 2p": 74, "Os 5d": 23, "the rest": 3}, "shares_within_0.3_eV_of_the_conduction_band_bottom_percent": {"F 2p": 95, "the rest": 5}, "shares_of_the_highest_filled_state_percent": {"F 2p": 96, "the rest": 4}, "shares_of_the_lowest_empty_state_percent": {"F 2p": 94, "the rest": 6}, "other_spins_edge_below_the_valence_band_top_eV": 0.23, "other_spins_edge_above_the_conduction_band_bottom_eV": 4.71, "top_and_bottom_have_opposite_spins": false}, "structure": {"cell": {"a": 12.04, "c": 11.048}, "sites": [["Rb", "18f", 0.027, 0.2351, 0.6434], ["Os", "3a", 0, 0, 0], ["F", "18f", 0.0201, 0.1379, 0.9023], ["F", "18f", 0.0207, 0.2266, 0.3959]], "relaxed_in": "r²SCAN", "starting_structure": "a calculated one from the Alexandria database"}, "ground_state": {"method": "r²SCAN", "program": "our DFT code", "energy_above_hull_meV_per_atom": 89, "magnetic_order": "ferromagnetic", "kind_of_order_is_decided_in_this_method": false}, "notes_on_the_results": {"notes": ["The highest energy at which Rb 4p holds most of the states is −7.04 eV, and the next band begins 0.10 eV above that.", "The remaining notes are on the crystal's structure and ground state.", "The magnetic order is undecided, since the lowest states are too close to rank with confidence. The spins lie 7.9 Å or more apart and hardly couple, so they would be paramagnetic at all but the lowest temperatures.", "The Os ions lie on a symmetry axis and, by a rough count from the net moment, may have their d level partly filled. Uniform strains that split it led to no clearly lower state, but no run started from a Jahn–Teller distortion that alternates from ion to ion. So r²SCAN could have missed a gap that needs such a distortion, or an order of the orbitals or charges.", "Without a U, the gap in r²SCAN of a compound with moments on an open d shell can be several times too narrow."]}, "run_times": {"this_property": ["Our DFT code, r²SCAN single point with density of states (19 atoms, 5×5×5 k-mesh, 8×8×8 k-mesh for the density of states, spin-polarised): 2.8 min on 16 vCPUs (Intel Xeon)."]}}